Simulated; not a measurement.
{"formula": "Au5Al3", "space_group": "Cm", "property": "Bader charges", "method": {"name": "r²SCAN, with Bader's analysis of the density", "program": "our DFT code", "known_error": "In our tests on over 100 crystals, our DFT code's and VASP's mean charges of an element differed by 0.01 e in the median, and by about 0.3 e at most, in perchlorates, where our DFT code's match a calculation with all the electrons."}, "notes": ["Sites are numbered by element in the order of the structure's list, and are given only where an element's atoms differ by 0.05 e or more.", "A Bader charge is not an oxidation state: in a salt it's usually smaller, and in an alloy it also counts how the atoms share the space.", "Our own script averages the atoms' charges, and gives any maximum of the density on a bond between two like atoms of a non-metal or metalloid to those atoms.", "Electrons between the atoms, as in an electride, count as an atom's unless the density has a maximum there.", "The values leave out spin–orbit coupling."], "caution": "The crystal's structure or ground state is in some doubt; see the notes after the results.", "structure": {"cell": {"a": 6.661, "b": 12.664, "c": 7.048, "beta": 108.56}, "sites": [["Au", "2a", 0.0586, 0, 0.0205], ["Au", "2a", 0.5, 0, 0], ["Au", "4b", 0.1104, 0.1106, 0.39], ["Au", "4b", 0.1331, 0.3887, 0.6766], ["Au", "4b", 0.2279, 0.1767, 0.8193], ["Au", "4b", 0.5014, 0.1844, 0.2392], ["Al", "2a", -0.0159, 0, 0.6493], ["Al", "2a", 0.4353, 0, 0.3536], ["Al", "4b", 0.2855, 0.3506, 0.0583], ["Al", "4b", 0.3701, 0.2724, 0.5378]], "relaxed_in": "r²SCAN", "starting_structure": "a calculated one from the Alexandria database"}, "values": {"mean_charges_e": {"Au": -1.16, "Al": 1.94}, "charges_of_unlike_sites_e": {"Au1": -1.02, "Au2": -0.84, "Au3": -1.38, "Au4": -1.37, "Au5": -0.85, "Au6": -1.28, "Al1": 1.84, "Al2": 1.97, "Al3": 1.93, "Al4": 1.98}, "mean_basin_volumes_Å3": {"Au": 24.1, "Al": 6.8}}, "ground_state": {"method": "r²SCAN", "program": "our DFT code", "energy_above_hull_meV_per_atom": 54, "magnetic_order": "none"}, "notes_on_the_results": {"notes": ["The remaining notes are on the crystal's structure and ground state.", "The crystal's relaxation moved far from the starting structure.", "Another structure of this formula, one from Alexandria in space group P4/mmm, lies 7 meV per atom below the crystal."]}, "run_times": {"this_property": ["Our DFT code, r²SCAN single point with Bader charges (16 atoms, 320 k-points): 54 s on 16 vCPUs (Intel Xeon)."]}}